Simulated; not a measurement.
{"formula": "BaPdIrO6", "space_group": "P312", "property": "band gap", "method": {"name": "HSE06, without phonons or spin–orbit coupling", "program": "dft", "known_error": "In our one test on a magnet of a 4d or 5d metal HSE06's gap was about 2 eV wider than the measured one, and in 44 magnetic insulators of 3d metals it missed by 0.7 eV on average."}, "notes": ["Whether the gap is direct is judged in the zone of the magnetic cell, which is twice as large as the crystal's primitive cell and folds its bands.", "Spin–orbit coupling, which is left out, may change this gap.", "The remaining notes are on the crystal's structure and ground state.", "The magnetic orders were compared without spin–orbit coupling, which is strong on Ir, and can change which is lowest.", "r²SCAN can choose the wrong magnetic order, or give one to a crystal that really has none."], "caution": "Some of these results are doubtful; see the notes after them.", "structure": {"cell": {"a": 5.228, "c": 5.766}, "sites": [["Ba", "1a", 0, 0, 0], ["Pd", "1d", "1/3", "2/3", 0.5], ["Ir", "1f", "2/3", "1/3", 0.5], ["O", "6l", 0.3784, 0.0094, 0.6859]], "relaxed_in": "r²SCAN", "starting_structure": "a calculated one from the Alexandria database"}, "values": {"band_gap_eV": 1.8, "gap_type": "indirect", "least_direct_gap_eV": 1.93, "band_gap_with_spin_orbit_eV": null}, "ground_state": {"method": "r²SCAN", "program": "dft", "energy_above_hull_meV_per_atom": 11, "band_gap_eV": 0.6, "band_gap_with_spin_orbit_eV": 0.58, "magnetic_order": "antiferromagnetic"}, "notes_on_the_results": {"notes": ["HSE06 can hold up moments and open a false gap in a compound of a 4d or 5d metal that is really a metal, as many ruthenates and molybdates are.", "HSE06 with spin–orbit coupling isn't set up here for magnets. The change that the coupling makes in r²SCAN would leave a gap of 1.78 eV, but what it does to this partly filled shell there needn't hold in HSE06."]}, "run_times": {"this_property": ["HSE06 single point with band energies (18 atoms, 32 k-points, bands at 1 k-point, spin-polarised): 54 s on 16 vCPUs (AMD EPYC)."]}}